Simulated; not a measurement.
{"series": "The ions of PH₃₋ₙ(OEt)ₙ, in the gas", "what_changes": "the number of H ligands that OEt replaces, n", "about": "These values are gathered from the members' own records, and the series may have further members that aren't given here. A pair of members is compared in the methods that have both. The methods disagree on it if two put it in opposite orders, each by more than any stated margin, and it's otherwise too close to tell if one is within that margin. Signs are counted likewise. A percentage is null where the mean size is within the margin. Agreement between methods doesn't show that they're right.", "quantities": [{"quantity": "the vertical ionisation energy, in eV", "methods_and_checks": ["Single points in PySCF, in a triple-zeta basis with diffuse functions (quadruple zeta for CCSD(T)), on ωB97X-D3(BJ) structures, with a shared spin–orbit shift and, unless the value is vertical, zero-point energy. A member may never have been made. The check that follows covers only the members that are marked as within it. On 58 measured vertical ionisation energies of main-group molecules (all closed-shell, and mostly halides, hydrides and organics), ωB97M-V is off by a mean of 0.14 eV (1.3%), which passes the limit of 3% that was set beforehand, as do its trends."], "members": [{"member": "PH3", "note": "It's within the check.", "ωB97M-V": 10.55, "PBE0-D3(BJ)": 10.45, "r²SCAN-D4": 10.41, "B2GP-PLYP-D3(BJ)": 10.44, "CCSD(T)": 10.56}, {"member": "PH2(OEt)", "ωB97M-V": 9.89, "PBE0-D3(BJ)": 9.73, "r²SCAN-D4": 9.64, "B2GP-PLYP-D3(BJ)": 9.79, "CCSD(T)": 9.92}, {"member": "P(OEt)3", "ωB97M-V": 8.95, "PBE0-D3(BJ)": 8.7, "r²SCAN-D4": 8.52, "B2GP-PLYP-D3(BJ)": 8.85, "CCSD(T)": 9.0}], "agreement": {"margin": 0.05, "all methods": {"on_each_member's_sign": {"agree": 3, "disagree": 0}, "on_each_pair's_order": {"agree": 3, "disagree": 0}}, "PBE0-D3(BJ) against ωB97M-V": {"on_each_member's_sign": {"agree": 3, "disagree": 0}, "on_each_pair's_order": {"agree": 3, "disagree": 0}, "mean_difference": -0.17, "mean_absolute_difference_as_percent_of_the_mean_size": 1.7, "mean_absolute_difference_in_changes_between_members_as_percent_of_their_mean_size": 9.4}, "r²SCAN-D4 against ωB97M-V": {"on_each_member's_sign": {"agree": 3, "disagree": 0}, "on_each_pair's_order": {"agree": 3, "disagree": 0}, "mean_difference": -0.273, "mean_absolute_difference_as_percent_of_the_mean_size": 2.8, "mean_absolute_difference_in_changes_between_members_as_percent_of_their_mean_size": 18.1}, "B2GP-PLYP-D3(BJ) against ωB97M-V": {"on_each_member's_sign": {"agree": 3, "disagree": 0}, "on_each_pair's_order": {"agree": 3, "disagree": 0}, "mean_difference": -0.103, "mean_absolute_difference_as_percent_of_the_mean_size": 1.1, "mean_absolute_difference_in_changes_between_members_as_percent_of_their_mean_size": 0.6}, "CCSD(T) against ωB97M-V": {"on_each_member's_sign": {"agree": 3, "disagree": 0}, "on_each_pair's_order": {"agree": 3, "disagree": 0}, "mean_difference": 0.03, "mean_absolute_difference_as_percent_of_the_mean_size": 0.3, "mean_absolute_difference_in_changes_between_members_as_percent_of_their_mean_size": 2.5}}}, {"quantity": "the adiabatic ionisation energy, in eV", "methods_and_checks": ["Single points in PySCF, in a triple-zeta basis with diffuse functions (quadruple zeta for CCSD(T)), on ωB97X-D3(BJ) structures, with a shared spin–orbit shift and, unless the value is vertical, zero-point energy. A member may never have been made. Each ion has the lowest form that any start reached. Other isomers weren't searched for, and may lie lower. The check that follows covers only the members that are marked as within it. On 34 measured adiabatic ionisation energies of main-group molecules (mostly small hydrides, halides and alkyls, and none of Ga, In, Sn or Zn), ωB97M-V is off by a mean of 0.16 eV (1.6%), which passes the limit of 3% that was set beforehand, as do its trends."], "members": [{"member": "PH3", "ωB97M-V": 9.85, "PBE0-D3(BJ)": 9.72, "r²SCAN-D4": 9.68, "B2GP-PLYP-D3(BJ)": 9.68, "CCSD(T)": 9.81}, {"member": "PH2(OEt)", "ωB97M-V": 8.76, "PBE0-D3(BJ)": 8.6, "r²SCAN-D4": 8.51, "B2GP-PLYP-D3(BJ)": 8.62, "CCSD(T)": 8.78}, {"member": "P(OEt)3", "ωB97M-V": 7.89, "PBE0-D3(BJ)": 7.65, "r²SCAN-D4": 7.51, "B2GP-PLYP-D3(BJ)": 7.71, "CCSD(T)": 7.88}], "agreement": {"margin": 0.05, "all methods": {"on_each_member's_sign": {"agree": 3, "disagree": 0}, "on_each_pair's_order": {"agree": 3, "disagree": 0}}, "PBE0-D3(BJ) against ωB97M-V": {"on_each_member's_sign": {"agree": 3, "disagree": 0}, "on_each_pair's_order": {"agree": 3, "disagree": 0}, "mean_difference": -0.177, "mean_absolute_difference_as_percent_of_the_mean_size": 2.0, "mean_absolute_difference_in_changes_between_members_as_percent_of_their_mean_size": 5.6}, "r²SCAN-D4 against ωB97M-V": {"on_each_member's_sign": {"agree": 3, "disagree": 0}, "on_each_pair's_order": {"agree": 3, "disagree": 0}, "mean_difference": -0.267, "mean_absolute_difference_as_percent_of_the_mean_size": 3.0, "mean_absolute_difference_in_changes_between_members_as_percent_of_their_mean_size": 10.7}, "B2GP-PLYP-D3(BJ) against ωB97M-V": {"on_each_member's_sign": {"agree": 3, "disagree": 0}, "on_each_pair's_order": {"agree": 3, "disagree": 0}, "mean_difference": -0.163, "mean_absolute_difference_as_percent_of_the_mean_size": 1.8, "mean_absolute_difference_in_changes_between_members_as_percent_of_their_mean_size": 2.0}, "CCSD(T) against ωB97M-V": {"on_each_member's_sign": {"agree": 3, "disagree": 0}, "on_each_pair's_order": {"agree": 3, "disagree": 0}, "mean_difference": -0.01, "mean_absolute_difference_as_percent_of_the_mean_size": 0.3, "mean_absolute_difference_in_changes_between_members_as_percent_of_their_mean_size": 3.1}}}, {"quantity": "the peak of the total cross section for ionisation by electrons, in Å²", "methods_and_checks": ["The binary-encounter-Bethe (BEB) model, on PySCF's Hartree–Fock orbitals with its threshold moved to DFT's ionisation energy, or on G₀W₀'s levels from ωB97X-D3(BJ). Both have core potentials beyond Ne. On 13 measured peak cross sections of main-group molecules (etchants, CO2 and halides of Si, Ga, Ge and Sn), BEB on Hartree–Fock's levels is off by a mean of 1.54 Å² (20.6%), and it misses the limits that were set beforehand (20% in values, 50% in their differences, and 85% of those with the right sign). On those 13, BEB on G₀W₀'s levels is off by 22.7%, and misses the limits too. On 7 more (alcohols, oxides of nitrogen and C2H2), which are too few to judge, the two are off by 12.5% and 20.6%, or 16.1% and 19.5% with a rough value for SiMe4."], "members": [{"member": "PH3", "BEB on Hartree–Fock's levels": 4.86, "BEB on G₀W₀'s levels": 5.08}, {"member": "PH2(OEt)", "BEB on Hartree–Fock's levels": 10.6, "BEB on G₀W₀'s levels": 11.7}, {"member": "P(OEt)3", "BEB on Hartree–Fock's levels": 22.7, "BEB on G₀W₀'s levels": 25.9}], "agreement": {"BEB on G₀W₀'s levels against BEB on Hartree–Fock's levels": {"on_each_member's_sign": {"agree": 3, "disagree": 0}, "on_each_pair's_order": {"agree": 3, "disagree": 0}, "mean_difference": 1.51, "mean_absolute_difference_as_percent_of_the_mean_size": 11.8, "mean_absolute_difference_in_changes_between_members_as_percent_of_their_mean_size": 16.7}}}, {"quantity": "the mean static electronic polarisability, in Å³", "methods_and_checks": ["ωB97M-V without its VV10 term, in PySCF, with all electrons in x2c-TZVPPall and diffuse functions. The polarisability is the electronic part alone, from the dipole in small static fields. The check that follows covers only the members that are marked as within it. On 16 measured polarisabilities (of hydrides, halides, three metallocenes and OsO4), ωB97M-V is off by a mean of 0.31 Å³ (3.6%), which passes the limit of 6% that was set beforehand, as do its trends."], "members": [{"member": "PH3", "note": "It's within the check.", "ωB97M-V": 4.53}, {"member": "PH2(OEt)", "ωB97M-V": 8.65}, {"member": "P(OEt)3", "ωB97M-V": 17.1}]}]}